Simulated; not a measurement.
{"series": "Grain boundaries in Rh (fcc): symmetric tilt about [11-2]", "what_changes": "the tilt angle, which is 0° on (1-10)", "about": "These values are gathered from the members' own records, and the series may have further members that aren't given here. A pair of members is compared in the methods that have both. The methods disagree on it if two put it in opposite orders, each by more than any stated margin, and it's otherwise too close to tell if one is within that margin. Signs are counted likewise. A percentage is null where the mean size is within the margin. Agreement between methods doesn't show that they're right.", "quantities": [{"quantity": "the boundary's energy, in J/m²", "methods_and_checks": ["DFT at 0 K in the DFT code, on the lowest form that a search with potentials found, but for any that was set aside. r²SCAN relaxed it, and PBEsol and RPBE are single points, scaled to their own bulk volumes. The parted faces keep the boundary's repeat, with no larger reconstruction, and may keep part of the boundary. This sort missed its lab check, of clean boundaries in metals. The median of three of our higher-energy boundaries stood for a polycrystal. The energies were measured hot, and ours are at 0 K. Works of separation are unchecked."], "members": [{"member": "23.1°, Σ75 (7-51)[11-2] symmetric tilt boundary", "r²SCAN": 1.392, "PBEsol": 1.507, "RPBE": 1.237}, {"member": "27.5°, Σ53 (6-41)[11-2] symmetric tilt boundary", "r²SCAN": 1.498, "PBEsol": 1.638, "RPBE": 1.336}, {"member": "44.4°, Σ21 (4-21)[11-2] symmetric tilt boundary", "r²SCAN": 1.465, "PBEsol": 1.617, "RPBE": 1.316}, {"member": "52.2°, Σ31 (7-32)[11-2] symmetric tilt boundary", "r²SCAN": 1.34, "PBEsol": 1.471, "RPBE": 1.201}, {"member": "63.0°, Σ11 (113)[1-10] symmetric tilt boundary", "r²SCAN": 0.516, "PBEsol": 0.57, "RPBE": 0.465}, {"member": "72.6°, Σ77 (8-23)[11-2] symmetric tilt boundary", "note": "Few or none of the search's random starts led straight to this form, so a lower one may well exist. The grains are distorted even in their middles (an atom's neighbours lie up to 0.14 Å from their places), so the two boundaries interact. ", "r²SCAN": 1.426, "PBEsol": 1.56, "RPBE": 1.278}, {"member": "78.5°, Σ15 (5-12)[11-2] symmetric tilt boundary", "r²SCAN": 1.538, "PBEsol": 1.694, "RPBE": 1.381}, {"member": "88.8°, Σ49 (9-14)[11-2] symmetric tilt boundary", "r²SCAN": 1.634, "PBEsol": 1.806, "RPBE": 1.467}, {"member": "101.5°, Σ5 (210)[001] symmetric tilt boundary", "r²SCAN": 1.457, "PBEsol": 1.627, "RPBE": 1.318}, {"member": "117.0°, Σ33 (714)[11-2] symmetric tilt boundary", "note": "With all its atoms free, the cleaved cell's thin grains or its second boundary changed, and r²SCAN's work of separation was 3.93 J/m². So the half of it around that boundary was held, which can leave the work a few per cent high.", "r²SCAN": 1.587, "PBEsol": 1.743, "RPBE": 1.42}, {"member": "122.9°, Σ35 (513)[11-2] symmetric tilt boundary", "r²SCAN": 1.358, "PBEsol": 1.496, "RPBE": 1.213}, {"member": "127.8°, Σ93 (825)[11-2] symmetric tilt boundary", "r²SCAN": 1.564, "PBEsol": 1.725, "RPBE": 1.403}, {"member": "135.6°, Σ7 (321)[-111] symmetric tilt boundary", "r²SCAN": 1.348, "PBEsol": 1.522, "RPBE": 1.233}, {"member": "143.8°, Σ83 (735)[11-2] symmetric tilt boundary", "r²SCAN": 1.398, "PBEsol": 1.573, "RPBE": 1.271}, {"member": "149.6°, Σ29 (423)[11-2] symmetric tilt boundary", "r²SCAN": 1.354, "PBEsol": 1.513, "RPBE": 1.224}, {"member": "156.9°, Σ25 (534)[11-2] symmetric tilt boundary", "r²SCAN": 1.33, "PBEsol": 1.465, "RPBE": 1.193}, {"member": "161.4°, Σ77 (645)[11-2] symmetric tilt boundary", "r²SCAN": 1.274, "PBEsol": 1.399, "RPBE": 1.142}, {"member": "164.5°, Σ55 (756)[11-2] symmetric tilt boundary", "r²SCAN": 1.23, "PBEsol": 1.341, "RPBE": 1.098}, {"member": "180.0°, Σ3 (111)[1-10] symmetric tilt boundary", "r²SCAN": 0.132, "PBEsol": 0.122, "RPBE": 0.107}], "agreement": {"margin": 0.02, "all methods": {"on_each_member's_sign": {"agree": 19, "disagree": 0}, "on_each_pair's_order": {"agree": 153, "disagree": 0, "too_close_to_tell": 18}}, "PBEsol against r²SCAN": {"on_each_member's_sign": {"agree": 19, "disagree": 0}, "on_each_pair's_order": {"agree": 155, "disagree": 0, "too_close_to_tell": 16}, "mean_difference": 0.134, "mean_absolute_difference_as_percent_of_the_mean_size": 10.3, "mean_absolute_difference_in_changes_between_members_as_percent_of_their_mean_size": 13.6}, "RPBE against r²SCAN": {"on_each_member's_sign": {"agree": 19, "disagree": 0}, "on_each_pair's_order": {"agree": 154, "disagree": 0, "too_close_to_tell": 17}, "mean_difference": -0.134, "mean_absolute_difference_as_percent_of_the_mean_size": 10.2, "mean_absolute_difference_in_changes_between_members_as_percent_of_their_mean_size": 10.9}}}, {"quantity": "the work of separation, in J/m²", "methods_and_checks": ["DFT at 0 K in the DFT code, on the lowest form that a search with potentials found, but for any that was set aside. r²SCAN relaxed it, and PBEsol and RPBE are single points, scaled to their own bulk volumes. The parted faces keep the boundary's repeat, with no larger reconstruction, and may keep part of the boundary. This sort missed its lab check, of clean boundaries in metals. The median of three of our higher-energy boundaries stood for a polycrystal. The energies were measured hot, and ours are at 0 K. Works of separation are unchecked."], "members": [{"member": "23.1°, Σ75 (7-51)[11-2] symmetric tilt boundary", "r²SCAN": 4.09, "PBEsol": 4.48, "RPBE": 3.24}, {"member": "27.5°, Σ53 (6-41)[11-2] symmetric tilt boundary", "r²SCAN": 4.0, "PBEsol": 4.37, "RPBE": 3.16}, {"member": "44.4°, Σ21 (4-21)[11-2] symmetric tilt boundary", "r²SCAN": 4.01, "PBEsol": 4.35, "RPBE": 3.15}, {"member": "52.2°, Σ31 (7-32)[11-2] symmetric tilt boundary", "r²SCAN": 4.11, "PBEsol": 4.46, "RPBE": 3.24}, {"member": "63.0°, Σ11 (113)[1-10] symmetric tilt boundary", "r²SCAN": 4.86, "PBEsol": 5.26, "RPBE": 3.9}, {"member": "72.6°, Σ77 (8-23)[11-2] symmetric tilt boundary", "note": "Few or none of the search's random starts led straight to this form, so a lower one may well exist. The grains are distorted even in their middles (an atom's neighbours lie up to 0.14 Å from their places), so the two boundaries interact. ", "r²SCAN": 4.06, "PBEsol": 4.4, "RPBE": 3.19}, {"member": "78.5°, Σ15 (5-12)[11-2] symmetric tilt boundary", "r²SCAN": 3.99, "PBEsol": 4.31, "RPBE": 3.12}, {"member": "88.8°, Σ49 (9-14)[11-2] symmetric tilt boundary", "r²SCAN": 3.95, "PBEsol": 4.28, "RPBE": 3.1}, {"member": "101.5°, Σ5 (210)[001] symmetric tilt boundary", "r²SCAN": 4.15, "PBEsol": 4.48, "RPBE": 3.26}, {"member": "117.0°, Σ33 (714)[11-2] symmetric tilt boundary", "note": "With all its atoms free, the cleaved cell's thin grains or its second boundary changed, and r²SCAN's work of separation was 3.93 J/m². So the half of it around that boundary was held, which can leave the work a few per cent high.", "r²SCAN": 3.96, "PBEsol": 4.31, "RPBE": 3.12}, {"member": "122.9°, Σ35 (513)[11-2] symmetric tilt boundary", "r²SCAN": 4.12, "PBEsol": 4.48, "RPBE": 3.26}, {"member": "127.8°, Σ93 (825)[11-2] symmetric tilt boundary", "r²SCAN": 3.88, "PBEsol": 4.23, "RPBE": 3.05}, {"member": "135.6°, Σ7 (321)[-111] symmetric tilt boundary", "r²SCAN": 4.01, "PBEsol": 4.34, "RPBE": 3.15}, {"member": "143.8°, Σ83 (735)[11-2] symmetric tilt boundary", "r²SCAN": 3.85, "PBEsol": 4.14, "RPBE": 3.0}, {"member": "149.6°, Σ29 (423)[11-2] symmetric tilt boundary", "r²SCAN": 3.79, "PBEsol": 4.09, "RPBE": 2.95}, {"member": "156.9°, Σ25 (534)[11-2] symmetric tilt boundary", "r²SCAN": 3.72, "PBEsol": 4.03, "RPBE": 2.9}, {"member": "161.4°, Σ77 (645)[11-2] symmetric tilt boundary", "r²SCAN": 3.67, "PBEsol": 3.97, "RPBE": 2.86}, {"member": "164.5°, Σ55 (756)[11-2] symmetric tilt boundary", "r²SCAN": 3.67, "PBEsol": 3.98, "RPBE": 2.87}, {"member": "180.0°, Σ3 (111)[1-10] symmetric tilt boundary", "r²SCAN": 4.39, "PBEsol": 4.78, "RPBE": 3.56}], "agreement": {"margin": 0.04, "all methods": {"on_each_member's_sign": {"agree": 19, "disagree": 0}, "on_each_pair's_order": {"agree": 145, "disagree": 0, "too_close_to_tell": 26}}, "PBEsol against r²SCAN": {"on_each_member's_sign": {"agree": 19, "disagree": 0}, "on_each_pair's_order": {"agree": 149, "disagree": 0, "too_close_to_tell": 22}, "mean_difference": 0.34, "mean_absolute_difference_as_percent_of_the_mean_size": 8.5, "mean_absolute_difference_in_changes_between_members_as_percent_of_their_mean_size": 13.2}, "RPBE against r²SCAN": {"on_each_member's_sign": {"agree": 19, "disagree": 0}, "on_each_pair's_order": {"agree": 145, "disagree": 0, "too_close_to_tell": 26}, "mean_difference": -0.853, "mean_absolute_difference_as_percent_of_the_mean_size": 21.2, "mean_absolute_difference_in_changes_between_members_as_percent_of_their_mean_size": 12.7}}}, {"quantity": "the excess volume, in Å³/Å²", "methods_and_checks": ["DFT at 0 K in the DFT code, on the lowest form that a search with potentials found, but for any that was set aside. r²SCAN relaxed it, and PBEsol and RPBE are single points, scaled to their own bulk volumes. The parted faces keep the boundary's repeat, with no larger reconstruction, and may keep part of the boundary. This sort missed its lab check, of clean boundaries in metals. The median of three of our higher-energy boundaries stood for a polycrystal. The energies were measured hot, and ours are at 0 K. Works of separation are unchecked."], "members": [{"member": "23.1°, Σ75 (7-51)[11-2] symmetric tilt boundary", "r²SCAN": 0.27}, {"member": "27.5°, Σ53 (6-41)[11-2] symmetric tilt boundary", "r²SCAN": 0.3}, {"member": "44.4°, Σ21 (4-21)[11-2] symmetric tilt boundary", "r²SCAN": 0.31}, {"member": "52.2°, Σ31 (7-32)[11-2] symmetric tilt boundary", "r²SCAN": 0.2}, {"member": "63.0°, Σ11 (113)[1-10] symmetric tilt boundary", "r²SCAN": 0.12}, {"member": "72.6°, Σ77 (8-23)[11-2] symmetric tilt boundary", "note": "Few or none of the search's random starts led straight to this form, so a lower one may well exist. The grains are distorted even in their middles (an atom's neighbours lie up to 0.14 Å from their places), so the two boundaries interact. ", "r²SCAN": 0.3}, {"member": "78.5°, Σ15 (5-12)[11-2] symmetric tilt boundary", "r²SCAN": 0.33}, {"member": "88.8°, Σ49 (9-14)[11-2] symmetric tilt boundary", "r²SCAN": 0.36}, {"member": "101.5°, Σ5 (210)[001] symmetric tilt boundary", "r²SCAN": 0.38}, {"member": "117.0°, Σ33 (714)[11-2] symmetric tilt boundary", "note": "With all its atoms free, the cleaved cell's thin grains or its second boundary changed, and r²SCAN's work of separation was 3.93 J/m². So the half of it around that boundary was held, which can leave the work a few per cent high.", "r²SCAN": 0.34}, {"member": "122.9°, Σ35 (513)[11-2] symmetric tilt boundary", "r²SCAN": 0.31}, {"member": "127.8°, Σ93 (825)[11-2] symmetric tilt boundary", "r²SCAN": 0.32}, {"member": "135.6°, Σ7 (321)[-111] symmetric tilt boundary", "r²SCAN": 0.25}, {"member": "143.8°, Σ83 (735)[11-2] symmetric tilt boundary", "r²SCAN": 0.28}, {"member": "149.6°, Σ29 (423)[11-2] symmetric tilt boundary", "r²SCAN": 0.28}, {"member": "156.9°, Σ25 (534)[11-2] symmetric tilt boundary", "r²SCAN": 0.25}, {"member": "161.4°, Σ77 (645)[11-2] symmetric tilt boundary", "r²SCAN": 0.22}, {"member": "164.5°, Σ55 (756)[11-2] symmetric tilt boundary", "r²SCAN": 0.21}, {"member": "180.0°, Σ3 (111)[1-10] symmetric tilt boundary", "r²SCAN": 0.0}]}]}